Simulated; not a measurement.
{"series": "ZnO with n Na on cation sites and n Ga on cation sites, in a cell of 48 formula units, stress-free", "what_changes": "the number n", "about": "These values are gathered from the members' own records, and the series may have further members that aren't given here. A pair of members is compared in the methods that have both. The methods disagree on it if two put it in opposite orders, each by more than any stated margin, and it's otherwise too close to tell if one is within that margin. Signs are counted likewise. A percentage is null where the mean size is within the margin. Agreement between methods doesn't show that they're right.", "quantities": [{"quantity": "the rock salt phase's energy over the wurtzite phase's, in meV per formula unit", "methods_and_checks": ["DFT, from structures that the learned potential PET-MAD proposed. Each semilocal functional has its own relaxations, and any other method is a single point on those of r²SCAN+rVV10. Rock salt's cations are always quasi-random. The nearest checks against measurements follow, for r²SCAN+rVV10. The dopant's share past which rock salt is lower than wurtzite, against where it first appears in films: 33% off on 4 values (mark 25%). This missed our marks. It's 49% against 35 to 40% in AlScN, 37% against 58% in ZnMgO, and 19% against 30% in AlCrN."], "members": [{"member": "n = 0 (Zn48O48)", "r²SCAN+rVV10": 151.7, "r²SCAN": 205.9, "PBEsol": 224.2, "LDA": 216.7, "HSE06": 263.4, "RPA@r²SCAN": 161.8}, {"member": "n = 2 (Zn44Na2Ga2O48)", "r²SCAN+rVV10": 121.5, "r²SCAN": 175.6, "PBEsol": 191.5, "LDA": 179.2, "HSE06": 234.5}, {"member": "n = 4 (Zn40Na4Ga4O48)", "r²SCAN+rVV10": 63.7, "r²SCAN": 117.7, "PBEsol": 133.4, "LDA": 115.1, "HSE06": 177.3}, {"member": "n = 8 (Zn32Na8Ga8O48)", "r²SCAN+rVV10": 10.3, "r²SCAN": 64.6, "PBEsol": 77.6, "LDA": 48.3, "HSE06": 126.6}, {"member": "n = 12 (Zn24Na12Ga12O48)", "r²SCAN+rVV10": -57.6, "r²SCAN": -5.3, "PBEsol": 4.1, "LDA": -32.7, "HSE06": 56.9}], "agreement": {"margin": 2.0, "all methods": {"on_each_member's_sign": {"agree": 4, "disagree": 1}, "on_each_pair's_order": {"agree": 10, "disagree": 0}}, "r²SCAN against r²SCAN+rVV10": {"on_each_member's_sign": {"agree": 5, "disagree": 0}, "on_each_pair's_order": {"agree": 10, "disagree": 0}, "mean_difference": 53.8, "mean_absolute_difference_as_percent_of_the_mean_size": 66.4, "mean_absolute_difference_in_changes_between_members_as_percent_of_their_mean_size": 0.8}, "PBEsol against r²SCAN+rVV10": {"on_each_member's_sign": {"agree": 4, "disagree": 1}, "on_each_pair's_order": {"agree": 10, "disagree": 0}, "mean_difference": 68.2, "mean_absolute_difference_as_percent_of_the_mean_size": 84.3, "mean_absolute_difference_in_changes_between_members_as_percent_of_their_mean_size": 4.6}, "LDA against r²SCAN+rVV10": {"on_each_member's_sign": {"agree": 5, "disagree": 0}, "on_each_pair's_order": {"agree": 10, "disagree": 0}, "mean_difference": 47.4, "mean_absolute_difference_as_percent_of_the_mean_size": 58.5, "mean_absolute_difference_in_changes_between_members_as_percent_of_their_mean_size": 18.9}, "HSE06 against r²SCAN+rVV10": {"on_each_member's_sign": {"agree": 4, "disagree": 1}, "on_each_pair's_order": {"agree": 10, "disagree": 0}, "mean_difference": 114.0, "mean_absolute_difference_as_percent_of_the_mean_size": 140.6, "mean_absolute_difference_in_changes_between_members_as_percent_of_their_mean_size": 2.0}}}, {"quantity": "the wurtzite phase's gap, in eV", "methods_and_checks": ["DFT, from structures that the learned potential PET-MAD proposed. Each semilocal functional has its own relaxations, and any other method is a single point on those of r²SCAN+rVV10. The gap counts a defect's level. The nearest checks against measurements follow. The HSE06 gap, against AlScN, AlBN, AlYN and ZnMgO films: 12% off on 13 values (mark 10%); the changes are 39% off; 7 of 8 go the right way. This missed our marks."], "members": [{"member": "n = 0 (Zn48O48)", "r²SCAN+rVV10": 1.21, "r²SCAN": 1.26, "PBEsol": 0.72, "LDA": 0.81, "HSE06": 2.57, "G₀W₀@r²SCAN": 3.09}, {"member": "n = 2 (Zn44Na2Ga2O48)", "r²SCAN+rVV10": 1.19, "r²SCAN": 1.23, "PBEsol": 0.71, "LDA": 0.8, "HSE06": 2.51}, {"member": "n = 4 (Zn40Na4Ga4O48)", "r²SCAN+rVV10": 1.01, "r²SCAN": 1.05, "PBEsol": 0.55, "LDA": 0.61, "HSE06": 2.28}, {"member": "n = 8 (Zn32Na8Ga8O48)", "r²SCAN+rVV10": 0.69, "r²SCAN": 0.72, "PBEsol": 0.27, "LDA": 0.32, "HSE06": 1.84}, {"member": "n = 12 (Zn24Na12Ga12O48)", "r²SCAN+rVV10": 0.57, "r²SCAN": 0.58, "PBEsol": 0.17, "LDA": 0.25, "HSE06": 1.59}], "agreement": {"margin": 0.03, "all methods": {"on_each_member's_sign": {"agree": 5, "disagree": 0}, "on_each_pair's_order": {"agree": 9, "disagree": 0, "too_close_to_tell": 1}}, "r²SCAN against r²SCAN+rVV10": {"on_each_member's_sign": {"agree": 5, "disagree": 0}, "on_each_pair's_order": {"agree": 9, "disagree": 0, "too_close_to_tell": 1}, "mean_difference": 0.034, "mean_absolute_difference_as_percent_of_the_mean_size": 3.6, "mean_absolute_difference_in_changes_between_members_as_percent_of_their_mean_size": 5.1}, "PBEsol against r²SCAN+rVV10": {"on_each_member's_sign": {"agree": 5, "disagree": 0}, "on_each_pair's_order": {"agree": 9, "disagree": 0, "too_close_to_tell": 1}, "mean_difference": -0.45, "mean_absolute_difference_as_percent_of_the_mean_size": 48.2, "mean_absolute_difference_in_changes_between_members_as_percent_of_their_mean_size": 13.5}, "LDA against r²SCAN+rVV10": {"on_each_member's_sign": {"agree": 5, "disagree": 0}, "on_each_pair's_order": {"agree": 9, "disagree": 0, "too_close_to_tell": 1}, "mean_difference": -0.376, "mean_absolute_difference_as_percent_of_the_mean_size": 40.3, "mean_absolute_difference_in_changes_between_members_as_percent_of_their_mean_size": 10.7}, "HSE06 against r²SCAN+rVV10": {"on_each_member's_sign": {"agree": 5, "disagree": 0}, "on_each_pair's_order": {"agree": 9, "disagree": 0, "too_close_to_tell": 1}, "mean_difference": 1.22, "mean_absolute_difference_as_percent_of_the_mean_size": 131.0, "mean_absolute_difference_in_changes_between_members_as_percent_of_their_mean_size": 47.8}}}, {"quantity": "the barrier to uniform reversal by the layered hexagonal structure, in meV per formula unit", "methods_and_checks": ["DFT, from structures that the learned potential PET-MAD proposed. Each semilocal functional has its own relaxations, and any other method is a single point on those of r²SCAN+rVV10. A barrier is its top over the starting state, so it leaves out the larger climb from any lower structure on the way. Barriers have no measured values. The nearest checks against measurements follow, for r²SCAN+rVV10. The steepest slope of a uniform reversal's energy against its polarisation, in stress-free cells, against alloy films' coercive fields: 4.0 times as large on 9 values (mark 50%). This missed our marks. In clamped AlScN it's 6 times. Films switch by nuclei and moving walls. That slope's relative changes, against those of coercive fields: the changes are 39% off; 12 of 14 go the right way. This met our marks."], "members": [{"member": "n = 0 (Zn48O48)", "r²SCAN+rVV10": 107.6, "r²SCAN": 118.8, "PBEsol": 121.7, "LDA": 124.4, "HSE06": 131.2, "RPA@r²SCAN": 106.7}, {"member": "n = 2 (Zn44Na2Ga2O48)", "r²SCAN+rVV10": 94.7, "r²SCAN": 106.6, "PBEsol": 109.2, "LDA": 108.9, "HSE06": 120.5}, {"member": "n = 4 (Zn40Na4Ga4O48)", "r²SCAN+rVV10": 69.6, "r²SCAN": 80.8, "PBEsol": 83.6, "LDA": 80.2, "HSE06": 93.1}, {"member": "n = 8 (Zn32Na8Ga8O48)", "r²SCAN+rVV10": 62.0, "r²SCAN": 74.2, "PBEsol": 76.3, "LDA": 68.0, "HSE06": 88.8}, {"member": "n = 12 (Zn24Na12Ga12O48)", "r²SCAN+rVV10": 51.0, "r²SCAN": 58.7, "PBEsol": 58.5, "LDA": 52.8, "HSE06": 79.6}], "agreement": {"margin": 2.0, "all methods": {"on_each_member's_sign": {"agree": 5, "disagree": 0}, "on_each_pair's_order": {"agree": 10, "disagree": 0}}, "r²SCAN against r²SCAN+rVV10": {"on_each_member's_sign": {"agree": 5, "disagree": 0}, "on_each_pair's_order": {"agree": 10, "disagree": 0}, "mean_difference": 10.8, "mean_absolute_difference_as_percent_of_the_mean_size": 14.1, "mean_absolute_difference_in_changes_between_members_as_percent_of_their_mean_size": 6.6}, "PBEsol against r²SCAN+rVV10": {"on_each_member's_sign": {"agree": 5, "disagree": 0}, "on_each_pair's_order": {"agree": 10, "disagree": 0}, "mean_difference": 12.9, "mean_absolute_difference_as_percent_of_the_mean_size": 16.7, "mean_absolute_difference_in_changes_between_members_as_percent_of_their_mean_size": 9.8}, "LDA against r²SCAN+rVV10": {"on_each_member's_sign": {"agree": 5, "disagree": 0}, "on_each_pair's_order": {"agree": 10, "disagree": 0}, "mean_difference": 9.88, "mean_absolute_difference_as_percent_of_the_mean_size": 12.8, "mean_absolute_difference_in_changes_between_members_as_percent_of_their_mean_size": 26.2}, "HSE06 against r²SCAN+rVV10": {"on_each_member's_sign": {"agree": 5, "disagree": 0}, "on_each_pair's_order": {"agree": 10, "disagree": 0}, "mean_difference": 25.7, "mean_absolute_difference_as_percent_of_the_mean_size": 33.3, "mean_absolute_difference_in_changes_between_members_as_percent_of_their_mean_size": 9.2}}}, {"quantity": "the barrier on the lowest free path found, in meV per formula unit", "methods_and_checks": ["DFT, from structures that the learned potential PET-MAD proposed. Each semilocal functional has its own relaxations, and any other method is a single point on those of r²SCAN+rVV10. A barrier is its top over the starting state, so it leaves out the larger climb from any lower structure on the way. On a free path the rows of atoms needn't reverse in step, so its barrier depends on the cell's size. The main method is r²SCAN+rVV10. The other methods have only the saddle that is highest in the main one. Barriers have no measured values. The nearest checks against measurements follow, for r²SCAN+rVV10. The steepest slope of a uniform reversal's energy against its polarisation, in stress-free cells, against alloy films' coercive fields: 4.0 times as large on 9 values (mark 50%). This missed our marks. In clamped AlScN it's 6 times. Films switch by nuclei and moving walls. That slope's relative changes, against those of coercive fields: the changes are 39% off; 12 of 14 go the right way. This met our marks."], "members": [{"member": "n = 0 (Zn48O48)", "r²SCAN+rVV10": 66.9, "r²SCAN": 61.9, "PBEsol": 59.8, "LDA": 67.2, "HSE06": 55.7}, {"member": "n = 2 (Zn44Na2Ga2O48)", "r²SCAN+rVV10": 59.1, "r²SCAN": 54.5, "PBEsol": 52.6, "LDA": 59.2, "HSE06": 49.0}, {"member": "n = 4 (Zn40Na4Ga4O48)", "r²SCAN+rVV10": 53.0, "r²SCAN": 49.3, "PBEsol": 47.9, "LDA": 53.7, "HSE06": 44.9}, {"member": "n = 8 (Zn32Na8Ga8O48)", "r²SCAN+rVV10": 46.2, "r²SCAN": 42.8, "PBEsol": 40.4, "LDA": 45.6, "HSE06": 39.1}, {"member": "n = 12 (Zn24Na12Ga12O48)", "note": "Its own record lists a doubt. In PBEsol and LDA no saddle was found near the free path's top, so it has no value there.", "r²SCAN+rVV10": 35.1, "r²SCAN": 32.1, "HSE06": 29.2}], "agreement": {"margin": 2.0, "all methods": {"on_each_member's_sign": {"agree": 5, "disagree": 0}, "on_each_pair's_order": {"agree": 10, "disagree": 0}}, "r²SCAN against r²SCAN+rVV10": {"on_each_member's_sign": {"agree": 5, "disagree": 0}, "on_each_pair's_order": {"agree": 10, "disagree": 0}, "mean_difference": -3.94, "mean_absolute_difference_as_percent_of_the_mean_size": 7.6, "mean_absolute_difference_in_changes_between_members_as_percent_of_their_mean_size": 6.8}, "HSE06 against r²SCAN+rVV10": {"on_each_member's_sign": {"agree": 5, "disagree": 0}, "on_each_pair's_order": {"agree": 10, "disagree": 0}, "mean_difference": -8.48, "mean_absolute_difference_as_percent_of_the_mean_size": 16.3, "mean_absolute_difference_in_changes_between_members_as_percent_of_their_mean_size": 17.8}, "PBEsol against r²SCAN+rVV10": {"on_each_member's_sign": {"agree": 4, "disagree": 0}, "on_each_pair's_order": {"agree": 6, "disagree": 0}, "mean_difference": -6.13, "mean_absolute_difference_as_percent_of_the_mean_size": 10.9, "mean_absolute_difference_in_changes_between_members_as_percent_of_their_mean_size": 9.8}, "LDA against r²SCAN+rVV10": {"on_each_member's_sign": {"agree": 4, "disagree": 0}, "on_each_pair's_order": {"agree": 6, "disagree": 0}, "mean_difference": 0.125, "mean_absolute_difference_as_percent_of_the_mean_size": 0.8, "mean_absolute_difference_in_changes_between_members_as_percent_of_their_mean_size": 6.0}}}, {"quantity": "the polarisation that reverses by the layered hexagonal structure, in μC/cm²", "methods_and_checks": ["DFT, from structures that the learned potential PET-MAD proposed. Each semilocal functional has its own relaxations, and any other method is a single point on those of r²SCAN+rVV10. The nearest checks against measurements follow, for r²SCAN+rVV10. The polarisation, against the remanent one of AlScN, AlBN, AlYN, AlGdN, GaScN and ZnMgO films: 7% off on 15 values (mark 10%); the changes are 37% off; 6 of 6 go the right way. This met our marks."], "members": [{"member": "n = 0 (Zn48O48)", "r²SCAN+rVV10": 85.4, "r²SCAN": 84.9, "PBEsol": 85.6, "LDA": 88.3}, {"member": "n = 2 (Zn44Na2Ga2O48)", "r²SCAN+rVV10": 84.7, "r²SCAN": 84.2, "PBEsol": 84.8, "LDA": 87.4}, {"member": "n = 4 (Zn40Na4Ga4O48)", "r²SCAN+rVV10": 83.6, "r²SCAN": 83.1, "PBEsol": 83.8, "LDA": 86.1}, {"member": "n = 8 (Zn32Na8Ga8O48)", "r²SCAN+rVV10": 82.2, "r²SCAN": 81.7, "PBEsol": 82.3, "LDA": 84.7}, {"member": "n = 12 (Zn24Na12Ga12O48)", "r²SCAN+rVV10": 78.5, "r²SCAN": 78.0, "PBEsol": 78.5, "LDA": 80.8}], "agreement": {"margin": 0.3, "all methods": {"on_each_member's_sign": {"agree": 5, "disagree": 0}, "on_each_pair's_order": {"agree": 10, "disagree": 0}}, "r²SCAN against r²SCAN+rVV10": {"on_each_member's_sign": {"agree": 5, "disagree": 0}, "on_each_pair's_order": {"agree": 10, "disagree": 0}, "mean_difference": -0.5, "mean_absolute_difference_as_percent_of_the_mean_size": 0.6, "mean_absolute_difference_in_changes_between_members_as_percent_of_their_mean_size": 0.0}, "PBEsol against r²SCAN+rVV10": {"on_each_member's_sign": {"agree": 5, "disagree": 0}, "on_each_pair's_order": {"agree": 10, "disagree": 0}, "mean_difference": 0.12, "mean_absolute_difference_as_percent_of_the_mean_size": 0.1, "mean_absolute_difference_in_changes_between_members_as_percent_of_their_mean_size": 3.1}, "LDA against r²SCAN+rVV10": {"on_each_member's_sign": {"agree": 5, "disagree": 0}, "on_each_pair's_order": {"agree": 10, "disagree": 0}, "mean_difference": 2.58, "mean_absolute_difference_as_percent_of_the_mean_size": 3.1, "mean_absolute_difference_in_changes_between_members_as_percent_of_their_mean_size": 8.6}}}]}